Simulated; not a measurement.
{"formula": "Cs2NaBiBr6", "space_group": "Fm-3m", "property": "refractive index and optical absorption", "method": {"name": "r²SCAN+rVV10 by independent particles, moved to HSE06's gap, without excitons, local fields, phonons or spin–orbit coupling", "program": "dft", "known_error": "In our tests on 54 crystals with direct gaps over 1.2 eV, it missed the refractive index measured below the gap by 3% on average, while Abbe numbers were about a quarter too high, and absorption near the edge was often only half the measured."}, "notes": ["The onsets share the error of HSE06's gap. In our tests on 56 compounds of Tl, Pb or Bi, HSE06 without spin–orbit coupling missed the measured gap by 0.5 eV on average, and was usually too wide.", "The remaining notes are on the crystal's structure and ground state.", "Without spin–orbit coupling, the gap in r²SCAN+rVV10 of a compound of Pb, Bi or Po can be far wider than the real one, as it is in PbTe and Bi₂Te₃.", "With spin–orbit coupling a gap in r²SCAN+rVV10 is usually too narrow, so it needn't be nearer the real one than the gap without."], "caution": "Some of these results are doubtful; see the notes after them.", "values": {"refractive_index_at_long_wavelengths": 1.92, "electronic_permittivity": 3.68, "refractive_index_at_589_nm": 1.99, "abbe_number": 17, "onset_of_direct_absorption_at_1_per_μm_eV": 4.1, "onset_above_band_gap_eV": 0.23, "onset_of_direct_absorption_at_10_per_μm_eV": 4.24, "direct_absorption_at_589_nm_per_μm": 0, "efficiency_of_an_ideal_solar_cell_0.5_μm_thick_by_direct_absorption_percent": 0.0}, "structure": {"cell": {"a": 11.333}, "sites": [["Cs", "8c", 0.25, 0.25, 0.25], ["Na", "4a", 0, 0, 0], ["Bi", "4b", 0.5, 0.5, 0.5], ["Br", "24e", 0.2501, 0, 0]], "relaxed_in": "r²SCAN+rVV10", "starting_structure": "a calculated one from the Materials Project"}, "ground_state": {"method": "r²SCAN+rVV10", "program": "dft", "energy_above_hull_meV_per_atom": 8, "magnetic_order": "none"}, "notes_on_the_results": {"notes": ["Every transition is moved up by 0.42 eV, which makes the least direct gap 4.10 eV, as in HSE06. The band gap in HSE06 is 3.87 eV, and without phonons nothing is absorbed between the two.", "The transition across r²SCAN+rVV10's least direct gap, at L, is allowed: its Kane energy 2|p|²/m is 1.96 eV, as a mean over polarisations.", "Up to 11 eV, the mean ε₂, smoothed by 0.1 eV, has peaks of 5.6 at 5.0 eV, 5.0 at 5.8 eV, 4.5 at 8.2 eV and 3.4 at 9.0 eV.", "Spin–orbit coupling, which is left out, narrows the least direct gap by 0.70 eV, and may move the onsets by as much. A solar cell's efficiency could be far from this one."]}, "run_times": {"this_property": ["HSE06 single point with band energies (10 atoms, 16 k-points, bands at 2 k-points): 12 s on 16 vCPUs (Intel Xeon).", "r²SCAN+rVV10 single point with independent-particle optics (10 atoms, 4×4×4 k-mesh, 104 bands, k·p interpolation between the k-points): 55 s on 4 vCPUs (Intel Xeon).", "r²SCAN+rVV10 single point with independent-particle optics (10 atoms, 4×4×4 k-mesh, 1 k-point for the optics, 29 empty bands): 32 s on 4 vCPUs (Intel Xeon).", "Together these used 9.0 vCPU-minutes."]}}